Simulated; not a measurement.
{"material": "amorphous Hf₀.₈B₀.₂O₁.₉ on GaN", "family": "amorphous insulators on GaN and silicon carbide", "design": {"channel": "GaN", "host": "Hf", "guest": "B", "share": 0.2, "nitrogen": 0}, "what": "one cell of amorphous Hf₀.₈B₀.₂O₁.₉", "formula": "Hf32B8O76", "method": "Quenched from the melt with the learned potential PET-MAD, which also gave the vibrations, and relaxed with its cell in r²SCAN (our DFT code). The gap with vibrations is from one snapshot, so its difference from the gap at rest is noisy. A gap is at Γ. It passes over one filled level for every 20 anions, and up to as many empty ones that are spread over fewer than ten atoms. The optical permittivity is from r²SCAN in VASP.", "check_against_measurements": {"summary": "Barriers for holes were compared with 18 photoemission values from three groups, mostly of simple oxides on GaN. A change of insulator within one group's values was 0.63 eV off, against 1.03 eV for predicting no change, but among the metal oxides alone it was hardly better than predicting no change. Barriers for electrons failed the same check (1.6 eV off, no better than no change), and oxynitrides, the interface's own dipole and the other properties are unchecked.", "properties": {"barrier for holes": {"bar": "missed, with an error in a change of 0.63 eV, where 0.5 was allowed and predicting no change gives 1.03", "least_change_taken_as_resolved": "0.65 eV"}}, "failed": {"barrier for electrons": "an error in a change of 1.63 eV, against a bar of 0.50 and 1.60 for predicting no change"}}, "known_limit": "Against 12 measured cases on GaN and SiC, ten of this method's conduction edges were within about 0.8 eV, as often high as low. MgO's was about 3 eV too low, and that of an oxide of Al and Ti 1.5 eV too high. So a change in the barrier for electrons between insulators was no better than predicting none.", "caveats": ["By our own rule, a cell is partly crystallised if its cations' strongest Bragg peak is over half a perfect crystal's. Glassy ones have 0.15 to 0.4 of it, and some lie between.", "The hybrid's gaps of these glasses can miss those of real films by about 2 eV either way. Silica's is 9.9 eV against a measured 8.9 (Afanas'ev and Stesmans, 2000), and MgO's barriers on GaN are 2.3 eV for holes and 0.1 for electrons, against a measured 1.2 and 2.8 (Supardan and colleagues, 2019)."], "quench_ps": 13.8, "partly_crystallised": false, "density_g_cm3": 7.626, "optical_permittivity_zz": 3.704, "gap_ev": {"r2scan": 4.503, "hse06": 5.624, "dielectric_dependent_pbe0": 6.587, "dielectric_dependent_pbe0_with_vibrations": 6.259}, "cations": {"B": {"anions_around": 3.125, "median_bond_angstrom": 1.395}, "Hf": {"anions_around": 6.219, "median_bond_angstrom": 2.087}}, "largest_force_left_ev_angstrom": 0.054, "structure_from_learned_potential": {"lattice_angstrom": [[11.522, 0.0, 0.0], [0.0, 11.522, 0.0], [0.0, 0.0, 11.522]], "sites_fractional": [["O", 0.7681, 0.4981, 0.084], ["B", 0.5952, 0.4816, 0.5409], ["O", 0.6934, 0.138, 0.7696], ["O", 0.1466, 0.3315, 0.035], ["Hf", 0.9555, 0.3671, 0.8732], ["O", 0.8122, 0.1496, 0.3314], ["Hf", 0.8812, 0.8573, 0.0312], ["O", 0.5614, 0.2945, 0.8914], ["Hf", 0.4589, 0.249, 0.4837], ["O", 0.9089, 0.0317, 0.9998], ["O", 0.2643, 0.8172, 0.1114], ["Hf", 0.6442, 0.6272, 0.1069], ["O", 0.8846, 0.6322, 0.2878], ["Hf", 0.5567, 0.1188, 0.9189], ["O", 0.4528, 0.6759, 0.1144], ["O", 0.3713, 0.5913, 0.3235], ["Hf", 0.1747, 0.778, 0.9447], ["Hf", 0.7257, 0.657, 0.6283], ["O", 0.4648, 0.1115, 0.3842], ["Hf", 0.6565, 0.3155, 0.7417], ["O", 0.4252, 0.1008, 0.7966], ["O", 0.3609, 0.3378, 0.3593], ["O", 0.3072, 0.2481, 0.5822], ["O", 0.1075, 0.3683, 0.5911], ["O", 0.4527, 0.0499, 0.0398], ["Hf", 0.0332, 0.6458, 0.6926], ["O", 0.9396, 0.3767, 0.4276], ["O", 0.1561, 0.4944, 0.3633], ["Hf", 0.2517, 0.0753, 0.8368], ["O", 0.6116, 0.6253, 0.9296], ["O", 0.5564, 0.3951, 0.4728], ["Hf", 0.7243, 0.6324, 0.3692], ["O", 0.3191, 0.4717, 0.1464], ["O", 0.2757, 0.9213, 0.9173], ["O", 0.6344, 0.0762, 0.203], ["O", 0.4201, 0.9938, 0.5777], ["O", 0.9509, 0.234, 0.7261], ["Hf", 0.8398, 0.1051, 0.6727], ["Hf", 0.1433, 0.0878, 0.291], ["O", 0.1163, 0.5876, 0.153], ["O", 0.3028, 0.4808, 0.5468], ["Hf", 0.4103, 0.9118, 0.4311], ["Hf", 0.4187, 0.8709, 0.0521], ["O", 0.6061, 0.5934, 0.4994], ["B", 0.1922, 0.3022, 0.931], ["B", 0.6945, 0.8982, 0.485], ["Hf", 0.2678, 0.631, 0.4567], ["O", 0.0821, 0.9201, 0.2624], ["O", 0.2804, 0.1204, 0.2032], ["O", 0.1933, 0.7439, 0.3208], ["O", 0.1414, 0.3538, 0.833], ["B", 0.9878, 0.1119, 0.9537], ["O", 0.6023, 0.8449, 0.0584], ["O", 0.9393, 0.4888, 0.72], ["Hf", 0.6146, 0.795, 0.8779], ["B", 0.2245, 0.152, 0.5766], ["O", 0.6181, 0.7461, 0.7138], ["O", 0.6707, 0.738, 0.2503], ["O", 0.2441, 0.942, 0.3713], ["O", 0.1813, 0.5763, 0.7315], ["B", 0.8592, 0.8462, 0.7656], ["Hf", 0.9344, 0.5864, 0.1018], ["O", 0.3592, 0.7647, 0.5015], ["Hf", 0.466, 0.4431, 0.2427], ["Hf", 0.8015, 0.1085, 0.1386], ["O", 0.5856, 0.9622, 0.8363], ["O", 0.0787, 0.6443, 0.5206], ["O", 0.6383, 0.4762, 0.6544], ["O", 0.5179, 0.2846, 0.1844], ["O", 0.7651, 0.9603, 0.3948], ["O", 0.2645, 0.6341, 0.9781], ["O", 0.8018, 0.8343, 0.8723], ["O", 0.9743, 0.4398, 0.2098], ["Hf", 0.4334, 0.5832, 0.9451], ["Hf", 0.2812, 0.6556, 0.1766], ["O", 0.988, 0.1346, 0.2053], ["O", 0.8875, 0.0867, 0.5092], ["O", 0.6864, 0.9695, 0.5886], ["O", 0.5455, 0.2143, 0.6292], ["O", 0.1747, 0.1531, 0.4664], ["Hf", 0.2582, 0.4331, 0.7137], ["O", 0.7393, 0.775, 0.4965], ["Hf", 0.6795, 0.3526, 0.033], ["B", 0.17, 0.8629, 0.315], ["O", 0.894, 0.9505, 0.7298], ["Hf", 0.2039, 0.3439, 0.4483], ["O", 0.7963, 0.289, 0.1621], ["Hf", 0.9295, 0.3608, 0.6039], ["O", 0.3893, 0.4784, 0.8142], ["O", 0.7727, 0.3687, 0.8715], ["O", 0.0839, 0.7697, 0.7991], ["O", 0.1995, 0.0898, 0.6695], ["Hf", 0.9864, 0.5489, 0.3962], ["O", 0.4415, 0.7644, 0.9047], ["O", 0.9516, 0.2243, 0.9675], ["Hf", 0.5482, 0.0392, 0.6758], ["O", 0.6977, 0.1681, 0.0109], ["O", 0.2796, 0.227, 0.9159], ["O", 0.8698, 0.7409, 0.7029], ["O", 0.5845, 0.8852, 0.4196], ["Hf", 0.6396, 0.9089, 0.2453], ["O", 0.5382, 0.4726, 0.0652], ["O", 0.6225, 0.527, 0.2695], ["B", 0.8225, 0.0653, 0.413], ["O", 0.0247, 0.7662, 0.0384], ["O", 0.8045, 0.9311, 0.1674], ["Hf", 0.155, 0.4173, 0.1786], ["O", 0.8436, 0.5644, 0.5063], ["O", 0.1195, 0.2829, 0.2975], ["O", 0.9759, 0.5121, 0.9569], ["Hf", 0.9277, 0.2826, 0.2766], ["O", 0.8055, 0.7064, 0.0691], ["O", 0.0867, 0.0781, 0.9026], ["Hf", 0.4555, 0.1234, 0.2074], ["O", 0.4574, 0.9228, 0.234], ["O", 0.7742, 0.2808, 0.6115]]}, "structure_after_r2scan": {"lattice_angstrom": [[11.401, -0.175, 0.012], [-0.175, 11.398, -0.243], [0.012, -0.243, 11.761]], "sites_fractional": [["O", 0.766, 0.496, 0.0896], ["B", 0.6017, 0.4724, 0.5432], ["O", 0.6853, 0.1394, 0.769], ["O", 0.1495, 0.3289, 0.03], ["Hf", 0.9543, 0.364, 0.8704], ["O", 0.8133, 0.1509, 0.3375], ["Hf", 0.8901, 0.8524, 0.0349], ["O", 0.5579, 0.2918, 0.8974], ["Hf", 0.4577, 0.235, 0.4924], ["O", 0.908, 0.0274, 0.9979], ["O", 0.2625, 0.8116, 0.1077], ["Hf", 0.6432, 0.6286, 0.1074], ["O", 0.8861, 0.6348, 0.2912], ["Hf", 0.5545, 0.1146, 0.9175], ["O", 0.4542, 0.6785, 0.1149], ["O", 0.375, 0.5983, 0.3248], ["Hf", 0.1784, 0.7625, 0.9422], ["Hf", 0.7231, 0.6601, 0.6251], ["O", 0.4716, 0.1136, 0.3702], ["Hf", 0.6538, 0.3211, 0.7495], ["O", 0.4198, 0.0848, 0.7947], ["O", 0.369, 0.3351, 0.3669], ["O", 0.3042, 0.2583, 0.5853], ["O", 0.1104, 0.3716, 0.5915], ["O", 0.4543, 0.046, 0.0389], ["Hf", 0.0335, 0.6467, 0.6921], ["O", 0.9409, 0.3808, 0.4319], ["O", 0.1587, 0.4989, 0.3648], ["Hf", 0.2426, 0.064, 0.8281], ["O", 0.6148, 0.6246, 0.9328], ["O", 0.565, 0.378, 0.4803], ["Hf", 0.7243, 0.6366, 0.3693], ["O", 0.3171, 0.4656, 0.1572], ["O", 0.2697, 0.9136, 0.9143], ["O", 0.6374, 0.0764, 0.1989], ["O", 0.4222, 0.0341, 0.5561], ["O", 0.9525, 0.233, 0.7229], ["Hf", 0.8332, 0.1021, 0.6716], ["Hf", 0.1425, 0.0902, 0.2883], ["O", 0.1179, 0.5831, 0.1548], ["O", 0.3022, 0.4954, 0.5477], ["Hf", 0.41, 0.9273, 0.4193], ["Hf", 0.4201, 0.8666, 0.0535], ["O", 0.6096, 0.5821, 0.4975], ["B", 0.1935, 0.2994, 0.9254], ["B", 0.6916, 0.9016, 0.4819], ["Hf", 0.2712, 0.6416, 0.4565], ["O", 0.0774, 0.9171, 0.2579], ["O", 0.2808, 0.1225, 0.2018], ["O", 0.1929, 0.7471, 0.3194], ["O", 0.1466, 0.3549, 0.8322], ["B", 0.9833, 0.1078, 0.946], ["O", 0.6065, 0.8449, 0.0594], ["O", 0.9403, 0.4871, 0.7206], ["Hf", 0.6172, 0.794, 0.8801], ["B", 0.2212, 0.1577, 0.5749], ["O", 0.6164, 0.7431, 0.7181], ["O", 0.6728, 0.7389, 0.2522], ["O", 0.2417, 0.9507, 0.3637], ["O", 0.1807, 0.5825, 0.7415], ["B", 0.8601, 0.8447, 0.7707], ["Hf", 0.9354, 0.5852, 0.1075], ["O", 0.3572, 0.7864, 0.5004], ["Hf", 0.4634, 0.4409, 0.2489], ["Hf", 0.8031, 0.1078, 0.132], ["O", 0.5867, 0.9577, 0.8328], ["O", 0.0858, 0.6494, 0.5249], ["O", 0.6432, 0.4779, 0.6557], ["O", 0.5255, 0.2872, 0.1741], ["O", 0.7683, 0.9591, 0.3945], ["O", 0.2666, 0.6184, 0.9827], ["O", 0.8086, 0.8265, 0.8775], ["O", 0.9724, 0.4402, 0.2167], ["Hf", 0.435, 0.5752, 0.9456], ["Hf", 0.2831, 0.6542, 0.1783], ["O", 0.9861, 0.1372, 0.2018], ["O", 0.8892, 0.0921, 0.5114], ["O", 0.6846, 0.9778, 0.5846], ["O", 0.54, 0.2191, 0.6407], ["O", 0.1752, 0.1581, 0.4642], ["Hf", 0.2564, 0.4378, 0.7101], ["O", 0.7296, 0.7792, 0.4974], ["Hf", 0.6736, 0.3484, 0.0419], ["B", 0.1665, 0.8651, 0.3104], ["O", 0.8841, 0.9525, 0.7354], ["Hf", 0.2084, 0.3526, 0.4478], ["O", 0.794, 0.2865, 0.1669], ["Hf", 0.9311, 0.3562, 0.6037], ["O", 0.3951, 0.4754, 0.8069], ["O", 0.7726, 0.3667, 0.8775], ["O", 0.0737, 0.7718, 0.8065], ["O", 0.1976, 0.0908, 0.662], ["Hf", 0.9879, 0.5546, 0.3977], ["O", 0.4411, 0.7579, 0.9078], ["O", 0.9494, 0.2213, 0.9599], ["Hf", 0.5435, 0.0426, 0.6764], ["O", 0.6975, 0.163, 0.0079], ["O", 0.2752, 0.2177, 0.9086], ["O", 0.8701, 0.7413, 0.7012], ["O", 0.5819, 0.8908, 0.4159], ["Hf", 0.6438, 0.9105, 0.2443], ["O", 0.5336, 0.4737, 0.0657], ["O", 0.6207, 0.5262, 0.2698], ["B", 0.8248, 0.0677, 0.415], ["O", 0.0304, 0.7579, 0.0402], ["O", 0.809, 0.9321, 0.1673], ["Hf", 0.1504, 0.4112, 0.1764], ["O", 0.8465, 0.5756, 0.5047], ["O", 0.1201, 0.2844, 0.2993], ["O", 0.977, 0.5059, 0.9651], ["Hf", 0.9241, 0.2829, 0.2816], ["O", 0.8086, 0.7049, 0.0733], ["O", 0.0782, 0.0713, 0.889], ["Hf", 0.4593, 0.1257, 0.2014], ["O", 0.4575, 0.9225, 0.2312], ["O", 0.7712, 0.2805, 0.621]]}, "run_times": ["r²SCAN and HSE06 on the channel's crystal in our DFT code (4 atoms): 11 s on 16 vCPUs (Intel Xeon).", "melt, quench and vibrations of the glass with PET-MAD, 6 runs (116 atoms): 1,076 to 4,463 s each on 4 vCPUs (AMD EPYC, Intel Xeon).", "r²SCAN relaxation of the glass in our DFT code, 6 runs (116 atoms): 196 to 1,174 s each on 16 vCPUs (AMD EPYC, Intel Xeon).", "levels of the glass in our DFT code, once with HSE06 and twice with dielectric-dependent PBE0, 6 runs (116 atoms): 834 to 1,668 s each on 16 vCPUs (Intel Xeon).", "melt and quench of the insulator on the channel with PET-MAD, 10 runs (293 atoms): 822 to 1,838 s each on 16 vCPUs (AMD EPYC, Intel Xeon).", "r²SCAN relaxation of the stack in our DFT code, 10 runs (383 atoms): 527 to 938 s each on 16 vCPUs (AMD EPYC, Intel Xeon)."]}